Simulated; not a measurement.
{"formula": "SrCoPuO5", "space_group": "C2/c", "property": "orbital make-up of the electronic states", "method": {"name": "r²SCAN+U (U = 2.3 eV on Co and 1 eV on Pu), with Löwdin's projections of the states", "program": "dft", "known_error": "We haven't tested it with a U on an f shell, and without a U another choice of orbitals often changes a share by 10 to 60% of itself, and typically moves a centre by 0.1 eV, or by 0.3 for an early metal's d and 0.7 for a metal's p."}, "notes": ["The DFT code projects the states on free atoms' orbitals, made orthogonal by Löwdin's method, and our own script averages over energy, so counts and shares are approximate.", "A shell's centre is the mean energy of the middle 80% of its filled states, over all its element's atoms, and its marks are the means around their 10% and 90% points. Its count includes its share of the bonds, so a formally empty shell has one too.", "What a shell has below the lowest energy that is counted, as in the 2s bands of N, O and F, is left out, so its count can be short.", "Energies are from the valence-band top, and states are counted down to −12 eV. A shell may have gaps between its marks, so its centre is a mean and needn't be a level. Weight in a distant band can pull a mark far out, and the centre too.", "The U lowers the filled states of the shell that it acts on and raises the empty ones, so these figures depend on its size.", "In reality the 5f states of Pu are much changed by spin–orbit coupling and by correlation, which are left out, so their figures are only a rough guide.", "The shares of the highest filled and the lowest empty state are means over any states that are degenerate with them. Those within 0.3 eV can differ, since a flatter band nearby can outweigh that state.", "The rest of the states lies in shells that aren't named, such as most elements' outer s, or in no orbital, as between the atoms. Most metals' empty p shells aren't projected on, so their neighbours' counts and shares take in part of that weight.", "The empty d shell of Sr is projected on for the shares, and not for the counts.", "The d shells of Sr and Pu are wide enough to take in part of the neighbours' states, so their weight in the filled states can be too high.", "The remaining notes are on the crystal's structure and ground state.", "In our tests on oxides, the gap in r²SCAN with a U missed measured ones by 0.5 eV on average, and was about as often too wide as too narrow.", "r²SCAN+U can choose the wrong magnetic order, or give one to a crystal that really has none."], "caution": "The crystal's structure or ground state is in some doubt; see the notes after the results.", "structure": {"cell": {"a": 7.036, "b": 9.595, "c": 7.939, "beta": 114.72}, "sites": [["Sr", "4e", 0, 0.3283, 0.25], ["Co", "4e", 0, 0.6882, 0.25], ["Pu", "4a", 0, 0, 0], ["O", "4e", 0, 0.0738, 0.25], ["O", "8f", 0.0992, 0.2005, 0.5996], ["O", "8f", 0.1965, 0.4497, 0.9095]], "relaxed_in": "r²SCAN+U (U = 2.3 eV on Co and 1 eV on Pu)", "starting_structure": "a calculated one from the Alexandria database"}, "values": {"filled_shells": {"Co 3d": {"electrons_per_atom": 7.1, "centre_eV": -2.8, "lower_mark_eV": -5.2, "upper_mark_eV": -0.4}, "Pu 6d": {"electrons_per_atom": 1.6, "centre_eV": -3.88, "lower_mark_eV": -5.0, "upper_mark_eV": -2.2}, "Pu 5f": {"electrons_per_atom": 4.7, "centre_eV": -2.08, "lower_mark_eV": -3.7, "upper_mark_eV": -0.5}, "O 2p": {"electrons_per_atom": 4.8, "centre_eV": -2.85, "lower_mark_eV": -4.7, "upper_mark_eV": -1.0}}, "shares_within_0.3_eV_of_the_valence_band_top_percent": {"O 2p": 37, "Co 3d": 32, "Pu 5f": 26, "Sr 4d": 1, "Pu 6d": 1, "the rest": 3}, "shares_within_0.3_eV_of_the_conduction_band_bottom_percent": {"Pu 5f": 78, "O 2p": 17, "Co 3d": 1, "Sr 4d": 1, "the rest": 4}, "shares_of_the_highest_filled_state_percent": {"Co 3d": 51, "O 2p": 40, "Pu 5f": 5, "Sr 4d": 1, "the rest": 4}, "shares_of_the_lowest_empty_state_percent": {"Pu 5f": 86, "O 2p": 9, "the rest": 5}, "other_spins_edge_below_the_valence_band_top_eV": 0.09, "other_spins_edge_above_the_conduction_band_bottom_eV": 0.84, "top_and_bottom_have_opposite_spins": true}, "ground_state": {"method": "r²SCAN+U", "program": "dft", "energy_above_hull_meV_per_atom": 135, "magnetic_order": "ferromagnetic"}, "notes_on_the_results": {"notes": ["The remaining notes are on the crystal's structure and ground state.", "The ground state's moments on plutonium are the spins alone, without the orbital moments that spin–orbit coupling brings. The real moments on plutonium, and their order, may be quite different, or they may vanish.", "The electrons with a U may settle in several states, and this is the lowest that a search found in this cell."]}, "run_times": {"this_property": ["r²SCAN+U single point with density of states, 2 runs (16 atoms, 144 k-points, 968-point k-mesh for the density of states, spin-polarised): 1.9 to 2.6 min each on 16 vCPUs (Intel Xeon).", "Of these, the runs added for the analysis of the shells (methods run: r²SCAN+U) used 42 vCPU-minutes.", "Of these, the runs added for the analysis of the band edges (methods run: r²SCAN+U) used 31 vCPU-minutes.", "A calculation may also rest on runs that weren't added for it."]}}